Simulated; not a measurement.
{"formula": "Ca2MnSbO6", "space_group": "P2_1/m", "property": "quasiparticle band gap", "method": {"name": "G₀W₀ from r²SCAN, without phonons or spin–orbit coupling, but for the values that name the coupling", "program": "VASP 6.6.1", "known_error": "In our tests on 16 magnetic insulators of 3d metals, G₀W₀ from r²SCAN missed the measured gap, mostly an optical one, by 0.35 eV on average and by 1.1 at worst, and was usually too narrow."}, "notes": ["The d orbitals of Mn are filled as in the ground state, but neither r²SCAN nor G₀W₀ has a U.", "Whether the gap is direct is judged in the zone of the magnetic cell, which is twice as large as the crystal's primitive cell and folds its bands.", "VASP gives the quasiparticle levels, in the ground state's magnetic order, and our own scripts extrapolate them in k-points and basis and interpolate them between k-points.", "The remaining notes are on the crystal's structure and ground state.", "A real form can lie above another if it is made at high pressure or temperature. DFT can also misrank two forms, as r²SCAN puts rutile above anatase, and hcp Co above bcc.", "r²SCAN+U can choose the wrong magnetic order, or give one to a crystal that really has none."], "values": {"band_gap_eV": 1.87, "gap_type": "indirect", "least_direct_gap_eV": 2.12, "numerical_error_eV": 0.24, "band_gap_with_spin_orbit_eV": 1.87, "band_gap_in_r²SCAN_eV": 0.63, "quasiparticle_weight_at_valence_top": 0.73, "quasiparticle_weight_at_conduction_bottom": 0.7}, "structure": {"cell": {"a": 5.525, "b": 7.615, "c": 5.613, "beta": 93.96}, "sites": [["Ca", "2e", 0.0205, 0.25, 0.56], ["Ca", "2e", 0.5081, 0.25, 0.0388], ["Mn", "2a", 0, 0, 0], ["Sb", "2d", 0.5, 0, 0.5], ["O", "2e", 0.6018, 0.25, 0.4625], ["O", "2e", 0.9194, 0.25, 0.9653], ["O", "4f", 0.1977, 0.0473, 0.2966], ["O", "4f", 0.32, 0.0497, 0.7787]], "relaxed_in": "r²SCAN+U (U = 1.7 eV on Mn)", "starting_structure": "a calculated one from the Materials Project"}, "ground_state": {"method": "r²SCAN+U", "program": "our DFT code", "energy_above_hull_meV_per_atom": 14, "band_gap_eV": 0.98, "band_gap_with_spin_orbit_eV": 0.98, "magnetic_order": "antiferromagnetic"}, "notes_on_the_results": {"notes": ["By their charge within the atoms' spheres, the states at the top are 54% Mn d and 31% O p, and those at the bottom 63% Mn d and 21% O p. In these runs r²SCAN's own gap is 0.63 eV. The electrons' permittivity ε∞, in the RPA on r²SCAN's orbitals, is 4.4 on the finest mesh. The quasiparticles' weights Z are 0.73 at the top and 0.70 at the bottom.", "Convergence: meshes of 2 and 8 k-points, with the screening and the empty bands cut off at 100 eV, put the two edge states 1.84 eV apart. Extrapolating the mesh changes that by 0.00 eV, and extrapolating the basis by +0.03 eV. These steps are numerical, and only their sum is G₀W₀'s gap. The basis's effect was found on a coarse mesh, in the chemical cell with parallel spins, with cutoffs of up to 350 eV, and carried to these states by a fit on their orbitals. The gap's numerical error is about ±0.24 eV, mostly from the basis.", "With spin–orbit coupling and the spins along c, the gap is 1.87 eV. The shifts are those of like states in PBEsol+U, at the edges' k-points and others near them in energy. They are found in a fixed potential, so any reordering of the d orbitals is left out. Self-consistent r²SCAN+U was tried first, but didn't finish, or didn't reach this state or find its like levels.", "The remaining notes are on the crystal's structure and ground state.", "Another structure of this formula, one from the Materials Project in space group P-1, lies 13 meV per atom below the crystal."]}, "run_times": {"this_property": ["VASP, G₀W₀@r²SCAN quasiparticle energies with ground states in r²SCAN+U and r²SCAN, 2 runs (2 k-points, 100 eV screening cutoff, spin-polarised): 4.6 min (20 atoms, 624 bands) and 23 min (40 atoms, 1,264 bands) on 16 vCPUs (AMD EPYC).", "VASP, G₀W₀@r²SCAN quasiparticle energies with ground states in r²SCAN+U and r²SCAN, 3 runs (spin-polarised): from 43 min (20 atoms, 2 k-points, 2,336 bands, 260 eV screening cutoff) to 3.2 h (40 atoms, 2×2×2 k-mesh, 1,248 bands, 100 eV screening cutoff) on 32 vCPUs, summing to 5.4 h.", "VASP, r²SCAN+U band energies with and without spin–orbit coupling, including ground states in r²SCAN+U and r²SCAN, with its SCF unconverged (40 atoms, 2 k-points, spin-polarised): 2.0 h on 16 vCPUs (AMD EPYC).", "VASP, PBEsol+U band energies with and without spin–orbit coupling, including ground states in r²SCAN+U, r²SCAN and PBEsol+U (40 atoms, 2 k-points, spin-polarised): 40 min on 16 vCPUs (Intel Xeon).", "Together these used 223 vCPU-hours."]}}